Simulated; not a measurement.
{"formula": "URuSn", "space_group": "P-62m", "property": "plasma frequency and Fermi velocity", "method": {"name": "r²SCAN", "program": "The DFT code and BoltzTraP2 26.3.1", "known_error": "In our tests on 28 metals, its plasma frequencies missed the measured ones by 13% in the median and were mostly too high, most of all in the magnets Fe and FeSn, at 1.7 and 2.6 times the measured."}, "notes": ["BoltzTraP2 interpolated the bands from 258 irreducible k-points. The sums over the Fermi surface are at 300 K, without spin–orbit coupling, averaged over magnetic domains. The plasma frequency is Drude's, unscreened. All electrons are taken to have one mean free path λ, which isn't calculated. Correlations that make electrons heavier are left out.", "In reality an actinide's 5f bands are much changed by spin–orbit coupling and by correlation, which are left out, so these figures are only a rough guide wherever those bands reach the Fermi level.", "These are the figures of the magnetic order that is given, and can change much with that order.", "The remaining notes are on the crystal's structure and ground state.", "A partly filled 5f shell has several states in r²SCAN, and a calculation can end in one that is up to 0.1 eV per atom above the lowest, with another gap and another ranking of the magnetic orders. In our tests, r²SCAN's volumes for metals with moments on uranium ran from 4% too small to 7% too large.", "DFT can miss strong correlation in the 5f bands of uranium, so the real states at the Fermi level may be quite different.", "r²SCAN can give a metal moments that are too large, or that the real one lacks, and can choose the wrong order."], "caution": "The crystal's structure or ground state is in some doubt; see the notes after the results.", "values": {"plasma_frequency_eV": 0.79, "rms_fermi_velocity_1e5_m_per_s": 1.04, "resistivity_times_mean_free_path_1e-16_ohm_m2": 92.7, "lowest_plasma_frequency_eV": 0.74, "highest_plasma_frequency_eV": 0.88, "resistivity_times_mean_free_path_along_best_axis_1e-16_ohm_m2": 89.1, "resistivity_times_mean_free_path_along_worst_axis_1e-16_ohm_m2": 94.6}, "structure": {"cell": {"a": 7.34, "c": 4.022}, "sites": [["U", "3f", 0.4183, 0, 0], ["Ru", "1a", 0, 0, 0], ["Ru", "2d", "1/3", "2/3", 0.5], ["Sn", "3g", 0.7489, 0, 0.5]], "relaxed_in": "r²SCAN", "starting_structure": "a calculated one from the Materials Project"}, "ground_state": {"method": "r²SCAN", "program": "dft", "energy_above_hull_meV_per_atom": 0, "magnetic_order": "antiferromagnetic"}, "notes_on_the_results": {"notes": ["The plasma frequency is 0.74 eV in the ab plane and 0.88 along c, with a root mean square of 0.79. On their own k-mesh, these sums have 0.46 states per eV and atom at the Fermi level.", "The resistivity times λ is 94.6 × 10⁻¹⁶ Ω m² in the ab plane and 89.1 along c, with a harmonic mean of 92.7.", "The remaining notes are on the crystal's structure and ground state.", "The ground state's moments on uranium are the spins alone, without the orbital moments that spin–orbit coupling brings. The real moments on uranium, and their order, may be quite different, and in many such metals they vanish.", "In its magnetic order, a distortion strains the crystal by up to 0.8% and shifts atoms by up to 0.04 Å, which is averaged out in the structure that is given."]}, "run_times": {"this_property": ["r²SCAN single point with band energies, 5 runs (18 atoms, 245 k-points, spin-polarised): from 3.1 min (bands at 48 k-points) to 12 min (bands at 258 k-points) on 16 vCPUs (AMD EPYC), summing to 35 min.", "BoltzTraP2, band interpolation and Boltzmann transport, 3 runs (18 atoms, 24 bands): from 7 s (48 irreducible k-points) to 8 s (258 irreducible k-points) on 4 vCPUs (AMD EPYC), summing to 22 s.", "Together these used 9.3 vCPU-hours."]}}